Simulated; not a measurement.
{"formula": "Cs6Dy21S34Cl", "space_group": "C2/m", "property": "relaxed structure and formation energy", "method": {"name": "r²SCAN+rVV10", "program": "our DFT code"}, "notes": ["A learned potential took the relaxation's first steps, and DFT finished it. No distortion of lower symmetry was looked for, except any that an order of spins or orbitals brings, so the crystal may be unstable against one.", "The hull is built from a list of measured and predicted phases of these elements, in the same method. Most of those were relaxed by a learned potential and then loosely by DFT, which in a few left the potential's cell as it was.", "A label such as Cs1 counts that element's sites, in the structure's order.", "Our list of phases has no other structure of this formula, so none was compared.", "Dy is calculated as trivalent, with its 4f electrons held in the core, so their moment and levels are left out. Its PAW file is pslibrary's, regenerated with an added f projector that was set by agreement with VASP.", "Holding 4f in the core leaves false steps in formation energy from one lanthanide to the next. The energy above the hull mostly cancels these steps. A frozen 4f shell overstates the lanthanides' contraction. In our r²SCAN tests against measured cells, insulators' volumes were typically 2% too large with Pr or Nd and 1 to 2% too small with Dy to Tm, against 0.5% too large with Y, La or Lu.", "The gap in r²SCAN+rVV10 is usually too narrow, but the 4f levels that are left out, above all Pr's and Tb's, can really lie inside a wide gap, and make the real one narrower still."], "values": {"formation_energy_eV_per_atom": -2.369, "energy_above_hull_meV_per_atom": 0, "band_gap_eV": 2.19, "gap_is_direct": true, "least_direct_gap_eV": 2.19, "density_g_per_cm3": 5.23, "volume_Å3_per_atom": 27.3, "magnetic_order_without_4f_moments": "none", "dimensions_of_bonding": 3, "is_polar": false, "nearest_neighbours_Å": {"Dy–S": 2.61, "Cs–Cl": 3.39}, "neighbours": {"Cs1 and Cs2": "1 Cl at 3.39 to 3.40 Å and 8 S at 3.58 to 4.11 Å [more S from 4.93 Å]", "Dy1, Dy3, Dy4, Dy5, Dy6, Dy7 and Dy8": "6 S at 2.61 to 2.90 Å [DyS₆ octahedron, uneven bonds, angles 83 to 99°]", "Dy2": "6 S (2 at 2.71 and 4 at 2.72 Å) [DyS₆ octahedron, angles 87 to 93°]", "S1": "5 Dy (3 at 2.78 and 2 at 2.90 Å)", "S2, S3 and S9": "3 Dy at 2.66 to 2.73 Å and 3 Cs at 3.86 to 4.11 Å", "S4, S5, S6, S7 and S10": "4 Dy at 2.69 to 2.83 Å and 1 Cs at 3.58 to 3.67 Å", "S8": "3 Dy (1 at 2.61, 1 at 2.63 and 1 at 2.72 Å) and 1 Cs at 3.58 Å", "Cl": "6 Cs (2 at 3.39 and 4 at 3.40 Å)"}, "shortest_distances_of_other_pairs_Å": {"Dy–Dy": 3.84}, "lowest_mixture_of_other_formulas": [{"formula": "Dy2S3", "space_group": "Pnma", "share_of_atoms": 0.645, "formation_energy_eV_per_atom": -2.443, "structure_is_from": "the Materials Project"}, {"formula": "CsDyS2", "space_group": "P6_3/mmc", "share_of_atoms": 0.323, "formation_energy_eV_per_atom": -2.181, "structure_is_from": "the Materials Project"}, {"formula": "CsCl", "space_group": "Pm-3m", "share_of_atoms": 0.032, "formation_energy_eV_per_atom": -2.341, "structure_is_from": "the Materials Project"}], "energy_above_that_mixture_meV_per_atom": -14}, "measured": ["Measured at an unlisted temperature: a = 17.166 Å, b = 19.530 Å, c = 13.017 Å and β = 128.74° (Lin et al., Inorganic Chemistry, 2012; COD 4328908). The relaxed volume is 0.5% smaller. In the measured cell, the relaxed fractional coordinates put every atom within 0.02 Å of its measured place.", "Measured: volume 27.45 Å³/atom (293 K, diffraction)."], "structure": {"cell": {"a": 17.134, "b": 19.498, "c": 12.983, "beta": 128.68}, "sites": [["Cs", "4i", 0.2686, 0, 0.4154], ["Cs", "8j", 0.0716, 0.3773, 0.7294], ["Dy", "2a", 0, 0, 0], ["Dy", "4g", 0, 0.1986, 0], ["Dy", "4g", 0, 0.4003, 0], ["Dy", "4h", 0, 0.1002, 0.5], ["Dy", "4i", 0.2571, 0, 0.7427], ["Dy", "8j", 0.1278, 0.2005, 0.3766], ["Dy", "8j", 0.1371, 0.1018, 0.8934], ["Dy", "8j", 0.2454, 0.2089, 0.751], ["S", "4i", 0.0739, 0, 0.6924], ["S", "4i", 0.1843, 0, 0.0612], ["S", "4i", 0.442, 0, 0.8197], ["S", "8j", 0.051, 0.1003, 0.1816], ["S", "8j", 0.0607, 0.1938, 0.6889], ["S", "8j", 0.07, 0.2971, 0.1862], ["S", "8j", 0.183, 0.1041, 0.5632], ["S", "8j", 0.1843, 0.1982, 0.0635], ["S", "8j", 0.1886, 0.2987, 0.5578], ["S", "8j", 0.1894, 0.3999, 0.0764], ["Cl", "2d", 0, 0.5, 0.5]], "relaxed_in": "r²SCAN+rVV10", "before_relaxation": {"source": "a measured one from the Crystallography Open Database", "space_group": "C2/m", "cell": {"a": 17.166, "b": 19.53, "c": 13.017, "beta": 128.74}, "sites": [["Cs", "4i", 0.2687, 0, 0.4159], ["Cs", "8j", 0.0714, 0.3773, 0.7294], ["Dy", "2a", 0, 0, 0], ["Dy", "4g", 0, 0.1985, 0], ["Dy", "4g", 0, 0.4001, 0], ["Dy", "4h", 0, 0.1003, 0.5], ["Dy", "4i", 0.2567, 0, 0.7431], ["Dy", "8j", 0.1277, 0.2005, 0.3761], ["Dy", "8j", 0.1366, 0.1019, 0.893], ["Dy", "8j", 0.2456, 0.2089, 0.7512], ["S", "4i", 0.0741, 0, 0.6923], ["S", "4i", 0.1836, 0, 0.0596], ["S", "4i", 0.441, 0, 0.8196], ["S", "8j", 0.0511, 0.1004, 0.1815], ["S", "8j", 0.0611, 0.1936, 0.6899], ["S", "8j", 0.0695, 0.297, 0.1855], ["S", "8j", 0.1818, 0.1042, 0.5631], ["S", "8j", 0.1834, 0.198, 0.0637], ["S", "8j", 0.1888, 0.2981, 0.5578], ["S", "8j", 0.1898, 0.3996, 0.0765], ["Cl", "2d", 0, 0.5, 0.5]]}}, "notes_on_the_results": {"notes": ["Through its 6 S, each Dy shares edges with 6 to 9 Dy, and corners with 0 to 4 Dy (Dy–S–Dy 170 to 175°). That count leaves out Cs and Cl.", "The formation energy is relative to bcc Cs, hcp Dy (taken without spin, though weak 5d moments would lower that metal by about 20 meV per atom in r²SCAN with 4f frozen), orthorhombic S₈ and Cl₂ molecules.", "The relaxed crystal is itself among the listed phases, one from the Materials Project, and the Materials Project or the COD lists a sample in its space group.", "No moments survive from a start with parallel spins.", "The band gap is direct, at the zone-boundary point k = (0, 1, 0). The valence bands are as high at the zone-boundary point k = (0, 0, 0.5), to within 0.01 eV. The conduction bands are as low at the zone-boundary point k = (0.5, 0.5, −0.5), to within 0.01 eV. Here k is in the reciprocal axes of the conventional cell."], "on_the_method": {"known_error": "On compounds with a large volume per atom in our tests, it missed measured formation enthalpies by 0.06 eV per atom and volumes by 1.7% on average. Its competing phases and elements may have used any of our builds. Put on one zero, their energies agreed within 0.13 meV per atom in nine of ten, but about one magnetic run in fifty ended in another state."}}, "run_times": {"relaxation_and_ground_state": ["The learned potential PET-OMat, first guess at the structure, which DFT may not use (62 atoms): 9 s on 4 vCPUs (Intel Xeon).", "Our DFT code, r²SCAN+rVV10 single point, 2 runs (62 atoms): 32 s (8 k-points, spin-polarised) and 36 s (3×3×3 k-mesh) on 16 vCPUs (AMD EPYC).", "Our DFT code, r²SCAN+rVV10 relaxation (62 atoms, 8 k-points, 5 steps): 28 s on 16 vCPUs (AMD EPYC).", "Our DFT code, r²SCAN+rVV10 single point with band energies, 3 runs (62 atoms, 8 k-points): from 49 s (bands at 30 k-points) to 74 s (bands at 53 k-points) on 16 vCPUs (AMD EPYC), summing to 3.0 min.", "Together these used 74 vCPU-minutes."]}}